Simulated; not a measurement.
{"formula": "CeNi2Sb2", "space_group": "P4/nmm", "property": "Bader charges", "method": {"name": "r²SCAN, with Bader's analysis of the density", "program": "our DFT code", "known_error": "In our tests on over 100 crystals, our DFT code's and VASP's mean charges of an element differed by 0.01 e in the median, and by about 0.3 e at most, in perchlorates, where our DFT code's match a calculation with all the electrons."}, "notes": ["Sites are numbered by element in the order of the structure's list, and are given only where an element's atoms differ by 0.05 e or more.", "A Bader charge is not an oxidation state: in a salt it's usually smaller, and in an alloy it also counts how the atoms share the space.", "Our own script averages the atoms' charges, and gives any maximum of the density on a bond between two like atoms of a non-metal or metalloid to those atoms.", "Electrons between the atoms, as in an electride, count as an atom's unless the density has a maximum there.", "The values leave out spin–orbit coupling.", "The remaining notes are on the crystal's structure and ground state.", "r²SCAN leaves the 4f electron of trivalent Ce at the Fermi level, which can make an insulator a metal. A partly filled 4f shell has several states in r²SCAN, and a calculation can end in one that is up to 0.1 eV per atom above the lowest.", "r²SCAN can give a metal moments that are too large, or that the real one lacks, and can choose the wrong order."], "caution": "The crystal's structure or ground state is in some doubt; see the notes after the results.", "structure": {"origin_choice": 2, "cell": {"a": 4.48, "c": 9.905}, "sites": [["Ce", "2c", 0.25, 0.25, 0.2387], ["Ni", "2a", 0.75, 0.25, 0], ["Ni", "2c", 0.25, 0.25, 0.6206], ["Sb", "2b", 0.75, 0.25, 0.5], ["Sb", "2c", 0.25, 0.25, 0.8733]], "relaxed_in": "r²SCAN", "starting_structure": "a calculated one from the Materials Project"}, "values": {"mean_charges_e": {"Ce": 1.52, "Ni": -0.41, "Sb": -0.34}, "charges_of_unlike_sites_e": {"Ni1": -0.36, "Ni2": -0.47, "Sb1": -0.21, "Sb2": -0.48}, "mean_basin_volumes_Å3": {"Ce": 21.4, "Ni": 15.1, "Sb": 23.9}}, "ground_state": {"method": "r²SCAN", "program": "our DFT code", "energy_above_hull_meV_per_atom": 0, "magnetic_order": "antiferromagnetic", "kind_of_order_is_decided_in_this_method": false}, "notes_on_the_results": {"notes": ["The remaining notes are on the crystal's structure and ground state.", "The magnetic order is undecided, since the lowest states are too close to rank with confidence.", "In its magnetic order, a distortion strains the crystal by up to 0.5% and shifts atoms by up to 0.02 Å, which is averaged out in the structure that is given."]}, "run_times": {"this_property": ["Our DFT code, r²SCAN single point with Bader charges (20 atoms, 216 k-points, spin-polarised): 2.6 min on 16 vCPUs (AMD EPYC)."]}}